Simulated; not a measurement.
{"material": "amorphous HfMgO₃ on monolayer MoTe₂", "family": "amorphous insulators on monolayer channels", "design": {"channel": "MoTe2", "host": "Hf", "guest": "Mg", "share": 0.5, "nitrogen": 0}, "what": "one cell of amorphous HfMgO₃", "formula": "Hf22Mg22O66", "method": "Quenched from the melt with the learned potential PET-MAD, which also gave the vibrations, and relaxed with its cell in r²SCAN (our DFT code). The gap with vibrations is from one snapshot, so its difference from the gap at rest is noisy. A gap is at Γ. It passes over one filled level for every 20 anions, and up to as many empty ones that are spread over fewer than ten atoms. The optical permittivity is from r²SCAN in VASP.", "check_against_measurements": {"summary": "This method failed its check, against 20 barriers for holes by photoemission on MoS₂ and WS₂ of one or more layers. A change of insulator was 1.31 eV off (root mean square), where 0.5 was allowed and predicting no change gives 1.28. The values were 1.0 eV off, and the worst, one each of TiO₂ and ZnO, 2.5 eV. Three changes of channel on silica were 0.95 eV off, against 0.57. Six conduction edges by internal photoemission were from 0.4 eV too low to 1.4 eV too high. These figures are from before hydrogen was tethered to the anions in the melt. The channel's gap, which the barrier for electrons subtracts, is unchecked, as are the density, the permittivity and the bonds.", "properties": {}}, "caveats": ["By our own rule, a cell is partly crystallised if its cations' strongest Bragg peak is over half a perfect crystal's. Glassy ones have 0.15 to 0.4 of it, and some lie between.", "The hybrid's gaps of these glasses can miss those of real films by about 2 eV either way. Silica's is 9.9 eV against a measured 8.9 (Afanas'ev and Stesmans, 2000)."], "quench_ps": 14.1, "partly_crystallised": false, "density_g_cm3": 6.879, "optical_permittivity_zz": 3.639, "gap_ev": {"r2scan": 4.484, "hse06": 5.5, "dielectric_dependent_pbe0": 6.476, "dielectric_dependent_pbe0_with_vibrations": 6.232}, "cations": {"Hf": {"anions_around": 6.364, "median_bond_angstrom": 2.105}, "Mg": {"anions_around": 5.0, "median_bond_angstrom": 2.038}}, "largest_force_left_ev_angstrom": 0.024, "structure_from_learned_potential": {"lattice_angstrom": [[11.074, 0.0, 0.0], [0.0, 11.074, 0.0], [0.0, 0.0, 11.074]], "sites_fractional": [["Mg", 0.7147, 0.7106, 0.7669], ["O", 0.1475, 0.9288, 0.1436], ["O", 0.7963, 0.3555, 0.6174], ["Mg", 0.8921, 0.3217, 0.0337], ["Hf", 0.2975, 0.0807, 0.4982], ["Mg", 0.4445, 0.5707, 0.9789], ["O", 0.7504, 0.2898, 0.3251], ["Hf", 0.1577, 0.5424, 0.0166], ["Hf", 0.4202, 0.5654, 0.2417], ["O", 0.0797, 0.562, 0.8441], ["Hf", 0.9699, 0.5223, 0.2785], ["O", 0.6607, 0.9144, 0.24], ["Mg", 0.7066, 0.5499, 0.9784], ["Hf", 0.6013, 0.7667, 0.1302], ["Hf", 0.326, 0.0579, 0.795], ["Hf", 0.2346, 0.6299, 0.7626], ["O", 0.5603, 0.5006, 0.3819], ["Mg", 0.4797, 0.8209, 0.8821], ["Hf", 0.8249, 0.908, 0.3367], ["O", 0.3952, 0.9314, 0.1903], ["O", 0.1366, 0.7279, 0.6345], ["O", 0.7517, 0.0972, 0.9079], ["O", 0.451, 0.19, 0.8673], ["Mg", 0.9995, 0.0135, 0.0966], ["O", 0.9259, 0.5788, 0.6022], ["O", 0.9292, 0.217, 0.4604], ["Hf", 0.9349, 0.4942, 0.7668], ["O", 0.9617, 0.8861, 0.6701], ["O", 0.5218, 0.7193, 0.295], ["O", 0.4742, 0.9478, 0.4575], ["O", 0.9195, 0.9021, 0.9813], ["O", 0.05, 0.3511, 0.6848], ["O", 0.8984, 0.3426, 0.8633], ["Mg", 0.7838, 0.2483, 0.7734], ["Mg", 0.4239, 0.8431, 0.6196], ["Mg", 0.3081, 0.3095, 0.9367], ["O", 0.28, 0.71, 0.2409], ["O", 0.1168, 0.0316, 0.8138], ["O", 0.7952, 0.7648, 0.4511], ["O", 0.5895, 0.132, 0.1683], ["Hf", 0.2114, 0.6039, 0.4721], ["O", 0.3484, 0.4933, 0.846], ["O", 0.1355, 0.3693, 0.9754], ["O", 0.6121, 0.9025, 0.0009], ["Mg", 0.9735, 0.0633, 0.5564], ["Mg", 0.6744, 0.6262, 0.4477], ["O", 0.001, 0.1713, 0.0028], ["O", 0.3965, 0.708, 0.7383], ["Mg", 0.4366, 0.2146, 0.1587], ["O", 0.0587, 0.6841, 0.3963], ["Hf", 0.5645, 0.0621, 0.3446], ["O", 0.4852, 0.9452, 0.7557], ["O", 0.3936, 0.1531, 0.6375], ["Hf", 0.4343, 0.3472, 0.4202], ["O", 0.0633, 0.4404, 0.4114], ["O", 0.9163, 0.13, 0.7248], ["Mg", 0.0914, 0.8539, 0.3065], ["O", 0.2205, 0.7032, 0.9469], ["O", 0.8242, 0.6014, 0.8515], ["O", 0.6276, 0.6392, 0.6225], ["O", 0.3158, 0.4928, 0.3732], ["O", 0.6613, 0.162, 0.6772], ["O", 0.3428, 0.7246, 0.4908], ["Hf", 0.6691, 0.4246, 0.236], ["O", 0.4816, 0.3639, 0.2354], ["O", 0.2851, 0.9535, 0.6401], ["O", 0.5645, 0.5571, 0.1215], ["O", 0.9767, 0.9226, 0.4404], ["O", 0.235, 0.5122, 0.6231], ["Hf", 0.7067, 0.0357, 0.0755], ["Mg", 0.1334, 0.9004, 0.6928], ["Hf", 0.0551, 0.2147, 0.8272], ["Mg", 0.2474, 0.0643, 0.2206], ["O", 0.9734, 0.3638, 0.1891], ["O", 0.1342, 0.1203, 0.5449], ["Hf", 0.9571, 0.7496, 0.5419], ["Mg", 0.9516, 0.3915, 0.5401], ["O", 0.3904, 0.1444, 0.3279], ["Hf", 0.2845, 0.8359, 0.0688], ["O", 0.2857, 0.1987, 0.0837], ["Hf", 0.5121, 0.5457, 0.72], ["O", 0.025, 0.605, 0.1216], ["O", 0.0944, 0.1613, 0.2611], ["O", 0.2346, 0.9459, 0.3774], ["Hf", 0.5171, 0.2617, 0.7157], ["Mg", 0.9117, 0.2074, 0.2781], ["O", 0.5653, 0.2189, 0.4543], ["Hf", 0.3774, 0.8321, 0.344], ["O", 0.3179, 0.5067, 0.0954], ["O", 0.4586, 0.4009, 0.6035], ["Mg", 0.1108, 0.2521, 0.4122], ["O", 0.4416, 0.7367, 0.0414], ["O", 0.2743, 0.2804, 0.4764], ["O", 0.85, 0.0615, 0.1914], ["O", 0.7455, 0.8823, 0.7709], ["Mg", 0.634, 0.0173, 0.7893], ["O", 0.2342, 0.2336, 0.7938], ["O", 0.5798, 0.639, 0.871], ["O", 0.7976, 0.5379, 0.3192], ["Hf", 0.8906, 0.9694, 0.8206], ["Mg", 0.1211, 0.2574, 0.1147], ["Hf", 0.7446, 0.2274, 0.5005], ["O", 0.743, 0.4015, 0.0747], ["O", 0.752, 0.6924, 0.0837], ["O", 0.9336, 0.8294, 0.2232], ["Mg", 0.2267, 0.3339, 0.6432], ["O", 0.599, 0.4036, 0.7986], ["O", 0.7331, 0.0502, 0.4326], ["O", 0.3295, 0.9329, 0.9285], ["Mg", 0.9139, 0.7482, 0.0701]]}, "structure_after_r2scan": {"lattice_angstrom": [[11.361, -0.048, -0.165], [-0.048, 10.815, -0.35], [-0.165, -0.35, 10.853]], "sites_fractional": [["Mg", 0.7102, 0.7229, 0.7668], ["O", 0.1545, 0.9248, 0.1469], ["O", 0.8108, 0.3607, 0.6341], ["Mg", 0.8713, 0.286, 0.0283], ["Hf", 0.3063, 0.082, 0.5083], ["Mg", 0.4479, 0.5588, 0.9617], ["O", 0.7547, 0.2954, 0.3295], ["Hf", 0.1524, 0.5485, 0.011], ["Hf", 0.4209, 0.5496, 0.2307], ["O", 0.0755, 0.5643, 0.8385], ["Hf", 0.9603, 0.5207, 0.2703], ["O", 0.6678, 0.9044, 0.2446], ["Mg", 0.6945, 0.5318, 0.9634], ["Hf", 0.6019, 0.7546, 0.1273], ["Hf", 0.3263, 0.0632, 0.8076], ["Hf", 0.2226, 0.6441, 0.755], ["O", 0.555, 0.4935, 0.3743], ["Mg", 0.4821, 0.8291, 0.8874], ["Hf", 0.8249, 0.909, 0.3472], ["O", 0.4119, 0.9352, 0.2061], ["O", 0.1433, 0.7331, 0.6073], ["O", 0.7552, 0.1134, 0.919], ["O", 0.4512, 0.2119, 0.9057], ["Mg", 1.0, 0.0077, 0.1188], ["O", 0.9317, 0.5723, 0.5994], ["O", 0.9311, 0.2242, 0.4624], ["Hf", 0.9233, 0.4895, 0.7663], ["O", 0.9767, 0.8509, 0.7025], ["O", 0.5244, 0.7127, 0.2966], ["O", 0.4751, 0.9489, 0.4652], ["O", 0.8942, 0.9053, 0.9956], ["O", 0.0577, 0.3442, 0.6845], ["O", 0.9065, 0.3434, 0.8706], ["Mg", 0.7973, 0.2386, 0.7756], ["Mg", 0.4338, 0.8467, 0.6225], ["Mg", 0.3006, 0.3228, 0.9637], ["O", 0.2842, 0.7001, 0.2294], ["O", 0.1316, 0.0365, 0.8085], ["O", 0.7963, 0.7628, 0.4509], ["O", 0.5947, 0.1213, 0.1642], ["Hf", 0.2064, 0.5974, 0.4571], ["O", 0.3343, 0.5047, 0.8206], ["O", 0.1279, 0.366, 0.9766], ["O", 0.6185, 0.8902, 0.0016], ["Mg", 0.9735, 0.0852, 0.5547], ["Mg", 0.6544, 0.6419, 0.4352], ["O", 0.999, 0.1508, 0.9935], ["O", 0.3836, 0.721, 0.738], ["Mg", 0.4524, 0.1976, 0.0983], ["O", 0.0527, 0.6784, 0.3833], ["Hf", 0.5548, 0.0537, 0.334], ["O", 0.4931, 0.9563, 0.7667], ["O", 0.3981, 0.1629, 0.6582], ["Hf", 0.4304, 0.3374, 0.4118], ["O", 0.0638, 0.4379, 0.4014], ["O", 0.9208, 0.1209, 0.7247], ["Mg", 0.0929, 0.8544, 0.3121], ["O", 0.2148, 0.7109, 0.9471], ["O", 0.8107, 0.5992, 0.8438], ["O", 0.6083, 0.6631, 0.6135], ["O", 0.3137, 0.4778, 0.3564], ["O", 0.6542, 0.1831, 0.6898], ["O", 0.3496, 0.7112, 0.4857], ["Hf", 0.663, 0.4116, 0.2267], ["O", 0.4801, 0.3473, 0.217], ["O", 0.296, 0.9539, 0.6455], ["O", 0.5616, 0.5471, 0.1108], ["O", 0.9777, 0.9213, 0.4639], ["O", 0.2284, 0.5161, 0.6098], ["Hf", 0.7201, 0.0253, 0.0731], ["Mg", 0.1319, 0.9245, 0.653], ["Hf", 0.0666, 0.2212, 0.8297], ["Mg", 0.2512, 0.0744, 0.2243], ["O", 0.9626, 0.354, 0.1785], ["O", 0.1392, 0.1054, 0.5508], ["Hf", 0.9572, 0.7419, 0.5436], ["Mg", 0.9607, 0.3951, 0.5374], ["O", 0.3881, 0.1449, 0.3402], ["Hf", 0.2928, 0.8382, 0.0713], ["O", 0.2792, 0.1968, 0.0923], ["Hf", 0.4965, 0.5692, 0.7102], ["O", 0.0199, 0.6024, 0.1173], ["O", 0.0907, 0.1559, 0.2615], ["O", 0.2394, 0.9383, 0.383], ["Hf", 0.5148, 0.2785, 0.7451], ["Mg", 0.9128, 0.2173, 0.2827], ["O", 0.5708, 0.2206, 0.4428], ["Hf", 0.3785, 0.8226, 0.3496], ["O", 0.3203, 0.4911, 0.0703], ["O", 0.4709, 0.3996, 0.6061], ["Mg", 0.1166, 0.2487, 0.4215], ["O", 0.439, 0.7306, 0.0397], ["O", 0.2767, 0.2784, 0.4906], ["O", 0.8496, 0.0663, 0.2022], ["O", 0.7581, 0.8951, 0.762], ["Mg", 0.645, 0.0246, 0.779], ["O", 0.2426, 0.2412, 0.8064], ["O", 0.5751, 0.6652, 0.8626], ["O", 0.7927, 0.5373, 0.3053], ["Hf", 0.9072, 0.9674, 0.8286], ["Mg", 0.1119, 0.2531, 0.1153], ["Hf", 0.7408, 0.2352, 0.4989], ["O", 0.7298, 0.3795, 0.0627], ["O", 0.7496, 0.6781, 0.0844], ["O", 0.9385, 0.8429, 0.2262], ["Mg", 0.2382, 0.3485, 0.6633], ["O", 0.5687, 0.4393, 0.834], ["O", 0.7346, 0.0535, 0.4408], ["O", 0.3423, 0.9446, 0.9433], ["Mg", 0.904, 0.7437, 0.0721]]}, "run_times": ["r²SCAN and HSE06 on the channel in our DFT code, 2 runs (3 to 12 atoms): 17 to 235 s each on 16 vCPUs (AMD EPYC, Intel Xeon).", "melt, quench and vibrations of the glass with PET-MAD, 6 runs (110 atoms): 1,648 to 2,528 s each on 4 vCPUs (AMD EPYC).", "r²SCAN relaxation of the glass in our DFT code, 6 runs (110 atoms): 123 to 495 s each on 16 vCPUs (AMD EPYC, Intel Xeon).", "levels of the glass in our DFT code, once with HSE06 and twice with dielectric-dependent PBE0, 6 runs (110 atoms): 381 to 506 s each on 16 vCPUs (AMD EPYC).", "melt and quench of the film with PET-MAD, 16 runs (162 atoms): 2,779 to 4,248 s each on 4 vCPUs (AMD EPYC).", "relaxation of the sheet on the film with PET-MAD and D3, 16 runs (198 atoms): 366 to 785 s each on 4 vCPUs (AMD EPYC, Intel Xeon).", "r²SCAN+rVV10 relaxation of the stack in our DFT code, 15 runs (198 atoms): 132 to 308 s each on 16 vCPUs (AMD EPYC, Intel Xeon).", "r²SCAN+rVV10 relaxation of the stack in our DFT code, with no result as it stopped with an error, 2 runs: 454 to 759 s each on 16 vCPUs (AMD EPYC, Intel Xeon)."]}